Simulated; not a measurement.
{"material": "NiGa on 6H-SiC(0001)", "family": "contacts to silicon carbide", "design": {"semiconductor": "6H-SiC", "face": "(0001)", "contact": "NiGa"}, "name": "NiGa on 6H-SiC(0001)", "semiconductor": "6H-SiC", "semiconductor_face": "(0001)", "contact": "NiGa", "contact_structure": "CsCl type", "contact_space_group": "Pm-3m", "spin": "none, so any magnetic order is left out", "terminating_element": null, "segregated_element": null, "method": "Periodic cells of alternating semiconductor and contact, each with two interfaces and its own orientation of the contact, which takes the strain. The learned potential PET-MAD chose each cell's endings and arrangement. Our DFT code then relaxed all but the semiconductor's middle in r²SCAN (PAW, 480 eV). A barrier joins r²SCAN's Fermi level to the bulk's HSE06 band edges through the electrostatic potential in that middle, with spin–orbit coupling in the valence edge. It is the named face's, and the interface energy is the mean of that face's and the opposite one's. The interface energy is against the bulk semiconductor and the strained contact, whose strain energy is the learned potential's, at the chemical potentials given, which are in the middle of any range that is left free, and against the pure element for any added atoms. That with no reservoir has each cell at the potentials that favour it least, of those that the two crystals allow. A relaxation has settled once its forces are under 0.12 eV/Å and the next step promises under 0.03 eV, or once they are under 0.35 eV/Å and two steps have gained under 0.03 eV.", "check_against_measurements": {"summary": "This method failed its comparison with measurements on such contacts. Against 8 published barriers of cleanly laid or reacted contacts on bare 6H-SiC, it was 0.39 eV off (root mean square), and 0.18 eV too high on average. Seven more, on oxygen-covered 3C-SiC, were 0.71 eV too low. Over all 15, the difference between two contacts was 0.51 eV off, which is worse than the 0.41 eV of predicting none, and had the right sign in only 12 of 23 pairs that differ by 0.2 eV or more. Most compounds, and interface energies, are unchecked. The calculated gaps are 0.11 to 0.14 eV under the measured ones in Hara's thesis (Kyoto University). So these values are this method's, and aren't known to be a real contact's.", "properties": {}}, "notes": ["with one cell, the barrier is that of the arrangement found, and another search could give a different one", "on this polar face the barrier is rough, as the potential's slope in the semiconductor's middle is followed in a straight line to the face", "every interface is clean and at 0 K; the search lets the outer 3 to 4 Å of each crystal mix, which for a reactive metal can take up most or all of the contact, as that may be only 11 Å thick", "the search is short and can miss the lowest arrangement, and the barriers have no image lowering or band bending", "the k-mesh is shifted to leave out the zone's centre, so states at a band's very edge aren't sampled; a negative barrier means that the Fermi level lies in the band, and its size is rough", "VASP supplied the band edges' small steps from the k-mesh to the true extrema, and the spin–orbit shift", "the search could add or remove outer atoms, so the element that meets the contact needn't be the one that usually ends this face"], "electron_barrier_eV": 0.71, "hole_barrier_eV": 2.2, "hse06_band_gap_eV": 2.91, "interface_energy_J_per_m2": 1.76, "interface_energy_with_no_reservoir_J_per_m2": 2.41, "values_are": "means over the cells", "cells_without_a_result": 0, "barrier_standard_error_eV": 0.27, "barrier_standard_error_is": "from the 0.27 eV by which such a contact's cells usually scatter", "chemical_potentials_against_the_elements_eV": {"Si": -0.36, "C": -0.36, "Ni": -0.36, "Ga": -0.36}, "cells": [{"contact_face": "(111)", "contact_strains_percent": [-0.0, -0.0], "area_angstrom2": 57.4, "formula": "C63Ga28Ni34Si70", "electron_barrier_eV": 0.71, "hole_barrier_eV": 2.2, "interface_energy_J_per_m2": 1.76, "rough_electron_barrier_at_the_opposite_face_eV": 1.36, "k_mesh": [4, 4, 1], "largest_force_eV_per_angstrom": 0.124, "relaxation_settled": true, "thickest_mixed_layer_angstrom": 0.9, "contact_atoms": 62, "contact_atoms_over_3.6_angstrom_from_the_semiconductors": 37, "structure_from_the_learned_potential": {"lattice_angstrom": [[-1.538, 7.993, 0.0], [-6.153, -5.329, 0.0], [-0.627, -1.287, 37.722]], "species": ["Ga", "Ga", "Ga", "Ga", "Ni", "Ni", "Ga", "Ga", "Ga", "Ga", "Ni", "Ni", "Ni", "Ni", "Ni", "Ni", "Si", "Ni", "Si", "Si", "Si", "Si", "Si", "Si", "C", "C", "C", "C", "C", "C", "C", "Si", "Si", "Si", "Si", "Si", "Si", "Si", "C", "C", "C", "C", "C", "C", "C", "Si", "Si", "Si", "Si", "Si", "Si", "Si", "C", "C", "C", "C", "C", "C", "C", "Si", "Si", "Si", "Si", "Si", "Si", "Si", "C", "C", "C", "C", "C", "C", "C", "Si", "Si", "Si", "Si", "Si", "Si", "Si", "C", "C", "C", "C", "C", "C", "C", "Si", "Si", "Si", "Si", "Si", "Si", "Si", "C", "C", "C", "C", "C", "C", "C", "Si", "Si", "Si", "Si", "Si", "Si", "Si", "C", "C", "C", "C", "C", "C", "C", "Si", "Si", "Si", "Si", "Si", "Si", "Si", "C", "C", "C", "C", "C", "C", "C", "Si", "Si", "Si", "Si", "Si", "Si", "Si", "C", "C", "C", "C", "C", "C", "C", "Si", "Si", "Si", "Si", "Si", "Si", "Si", "Ni", "Ni", "Ni", "Ni", "Ni", "Ga", "Ga", "Ga", "Ga", "Ni", "Ni", "Ni", "Ni", "Ga", "Ga", "Ga", "Ga", "Ni", "Ni", "Ni", "Ni", "Ga", "Ga", "Ga", "Ga", "Ni", "Ni", "Ni", "Ni", "Ga", "Ga", "Ga", "Ga", "Ni", "Ni", "Ni", "Ni", "Ga", "Ga", "Ga", "Ga", "Ni", "Ni", "Ni", "Ni"], "cartesian_positions_angstrom": [[-2.451, 6.622, -16.427], [-1.709, 2.658, -16.425], [-4.86, -0.068, -16.396], [-5.395, 3.812, -16.104], [-3.212, -1.791, -15.677], [-0.296, 0.826, -15.536], [-5.533, -2.318, -14.938], [-2.849, 4.447, -14.934], [-6.343, 1.608, -14.869], [-2.757, 0.633, -14.829], [-2.783, 6.729, -13.857], [-1.561, 2.647, -13.787], [-4.211, 2.326, -13.648], [-4.77, 4.789, -13.54], [-4.394, -0.8, -13.541], [-7.01, -0.342, -13.514], [-0.349, 0.819, -13.24], [-2.425, 0.675, -12.387], [-2.999, 3.701, -12.359], [-6.026, -1.906, -12.329], [-5.92, 3.289, -12.246], [-5.036, 0.853, -12.224], [-2.857, -1.555, -12.157], [-1.378, 6.556, -12.132], [-3.056, 3.585, -10.447], [-1.584, 0.867, -10.439], [-6.132, -1.813, -10.434], [-6.099, 3.535, -10.368], [-4.675, 0.865, -10.357], [-3.054, -1.773, -10.319], [-1.553, 6.275, -10.307], [-3.076, 1.766, -9.839], [-6.179, -3.601, -9.838], [-1.52, 4.451, -9.797], [-4.589, 4.444, -9.751], [-4.62, -0.907, -9.748], [-1.553, -0.835, -9.707], [-6.149, 1.789, -9.672], [-6.156, -3.565, -7.916], [-3.088, 1.783, -7.911], [-1.532, 4.439, -7.901], [-4.603, 4.438, -7.87], [-4.623, -0.896, -7.87], [-1.542, -0.879, -7.835], [-6.153, 1.78, -7.817], [-1.541, 2.656, -7.27], [-4.621, -2.676, -7.251], [-3.086, 0.011, -7.24], [-3.07, 5.331, -7.236], [-4.604, 2.666, -7.227], [-6.156, -0.007, -7.227], [-0.005, 0.009, -7.218], [-4.617, -2.669, -5.354], [-6.157, -0.004, -5.34], [-3.083, 0.004, -5.346], [-4.612, 2.665, -5.338], [-0.002, 0.005, -5.333], [-1.539, 2.663, -5.364], [-3.074, 5.327, -5.345], [-6.156, -3.55, -4.719], [-1.54, 4.436, -4.719], [-4.616, -0.891, -4.72], [-6.153, 1.776, -4.718], [-1.541, -0.887, -4.72], [-3.075, 1.778, -4.72], [-4.615, 4.441, -4.72], [-6.153, -3.553, -2.831], [-1.538, 4.441, -2.831], [-4.615, -0.888, -2.831], [-6.153, 1.776, -2.831], [-1.538, -0.888, -2.831], [-3.077, 1.776, -2.831], [-4.615, 4.441, -2.831], [-1.538, 0.888, -2.204], [-3.077, 3.553, -2.204], [-6.153, -1.776, -2.204], [-1.538, 6.217, -2.204], [-3.077, -1.776, -2.204], [-4.615, 0.888, -2.204], [-6.153, 3.553, -2.204], [-1.538, 0.888, -0.317], [-3.077, 3.553, -0.317], [-6.153, -1.776, -0.317], [-1.538, 6.217, -0.317], [-3.077, -1.776, -0.317], [-4.615, 0.888, -0.317], [-6.153, 3.553, -0.317], [-4.615, -2.664, 0.314], [-6.153, 0.0, 0.314], [-3.077, 0.0, 0.314], [-4.615, 2.664, 0.314], [0.0, 0.0, 0.314], [-1.538, 2.664, 0.314], [-3.077, 5.329, 0.314], [-4.615, -2.664, 2.206], [-6.153, 0.0, 2.206], [-3.077, 0.0, 2.206], [-4.615, 2.664, 2.206], [0.0, 0.0, 2.206], [-1.538, 2.664, 2.206], [-3.077, 5.329, 2.206], [-1.538, 0.888, 2.831], [-3.077, 3.553, 2.831], [-6.153, -1.776, 2.831], [-1.538, 6.217, 2.831], [-3.077, -1.776, 2.831], [-4.615, 0.888, 2.831], [-6.153, 3.553, 2.831], [-1.535, 0.894, 4.726], [-3.082, 3.555, 4.722], [-6.151, -1.78, 4.726], [-1.538, 6.213, 4.722], [-3.072, -1.772, 4.722], [-4.615, 0.888, 4.724], [-6.159, 3.555, 4.726], [-6.154, -3.552, 5.365], [-1.538, 4.432, 5.34], [-4.613, -0.891, 5.342], [-6.157, 1.776, 5.341], [-1.531, -0.881, 5.34], [-3.075, 1.78, 5.341], [-4.624, 4.446, 5.341], [-1.538, 4.423, 7.236], [-1.522, -0.875, 7.236], [-3.077, 1.782, 7.235], [-4.612, -0.889, 7.237], [-6.156, 1.776, 7.235], [-4.633, 4.452, 7.238], [-6.153, -3.55, 7.291], [-3.077, 5.332, 7.801], [-6.149, -0.002, 7.843], [-3.076, 0.007, 7.845], [-4.619, 2.664, 7.842], [-7.672, 2.662, 7.9], [-1.553, 2.652, 7.9], [-4.621, -2.643, 7.905], [-3.082, 5.33, 9.664], [-6.148, -0.006, 9.721], [-4.625, 2.664, 9.721], [-3.077, 0.01, 9.726], [-1.568, 2.628, 9.85], [-7.651, 2.665, 9.845], [-4.64, -2.621, 9.87], [-1.522, 4.467, 10.286], [-1.57, -0.885, 10.29], [-4.603, 4.415, 10.295], [-6.068, 1.712, 10.49], [-6.16, -3.552, 10.486], [-3.177, 1.737, 10.495], [-4.604, -0.779, 10.505], [-3.056, 5.337, 11.743], [-1.76, 7.645, 12.004], [-1.713, 3.071, 12.03], [-4.117, -2.784, 12.099], [-4.611, 0.88, 12.304], [-3.97, 3.273, 12.866], [-2.876, -0.864, 12.873], [-7.003, 0.255, 12.868], [-6.161, -3.55, 13.1], [-5.369, -1.26, 13.784], [-6.096, 2.621, 13.804], [-2.392, 1.316, 13.81], [-3.089, 5.324, 14.12], [-0.718, -0.43, 14.547], [-1.556, 3.498, 14.574], [-3.896, -3.07, 14.582], [-4.622, 0.884, 14.707], [-3.02, -0.851, 15.446], [-6.165, -3.565, 15.555], [-3.92, 3.134, 15.44], [-6.923, 0.384, 15.43], [-2.33, 1.354, 16.301], [-5.366, -1.328, 16.281], [-3.071, 5.316, 16.418], [-6.169, 2.635, 16.321], [-3.869, -3.11, 17.094], [-0.777, -0.432, 17.105], [-4.617, 0.884, 17.171], [-1.51, 3.531, 17.145], [-3.064, -0.896, 17.966], [-6.143, -3.574, 17.983], [-3.864, 3.106, 17.937], [-6.921, 0.445, 17.943], [-6.144, 2.616, 18.921], [-3.045, 5.295, 18.836], [-5.369, -1.309, 18.777], [-2.332, 1.345, 18.807], [-3.859, -3.105, 19.591], [-0.794, -0.452, 19.628], [-4.614, 0.874, 19.734], [-1.511, 3.53, 19.692], [-6.935, 0.468, 20.42], [-3.874, 3.137, 20.386], [-6.119, -3.626, 20.389], [-3.109, -0.901, 20.458]]}, "structure_relaxed_in_r2scan": {"lattice_angstrom": [[-1.538, 7.993, 0.0], [-6.153, -5.329, 0.0], [-0.73, -1.228, 37.736]], "species": ["Ga", "Ga", "Ga", "Ga", "Ni", "Ni", "Ga", "Ga", "Ga", "Ga", "Ni", "Ni", "Ni", "Ni", "Ni", "Ni", "Si", "Ni", "Si", "Si", "Si", "Si", "Si", "Si", "C", "C", "C", "C", "C", "C", "C", "Si", "Si", "Si", "Si", "Si", "Si", "Si", "C", "C", "C", "C", "C", "C", "C", "Si", "Si", "Si", "Si", "Si", "Si", "Si", "C", "C", "C", "C", "C", "C", "C", "Si", "Si", "Si", "Si", "Si", "Si", "Si", "C", "C", "C", "C", "C", "C", "C", "Si", "Si", "Si", "Si", "Si", "Si", "Si", "C", "C", "C", "C", "C", "C", "C", "Si", "Si", "Si", "Si", "Si", "Si", "Si", "C", "C", "C", "C", "C", "C", "C", "Si", "Si", "Si", "Si", "Si", "Si", "Si", "C", "C", "C", "C", "C", "C", "C", "Si", "Si", "Si", "Si", "Si", "Si", "Si", "C", "C", "C", "C", "C", "C", "C", "Si", "Si", "Si", "Si", "Si", "Si", "Si", "C", "C", "C", "C", "C", "C", "C", "Si", "Si", "Si", "Si", "Si", "Si", "Si", "Ni", "Ni", "Ni", "Ni", "Ni", "Ga", "Ga", "Ga", "Ga", "Ni", "Ni", "Ni", "Ni", "Ga", "Ga", "Ga", "Ga", "Ni", "Ni", "Ni", "Ni", "Ga", "Ga", "Ga", "Ga", "Ni", "Ni", "Ni", "Ni", "Ga", "Ga", "Ga", "Ga", "Ni", "Ni", "Ni", "Ni", "Ga", "Ga", "Ga", "Ga", "Ni", "Ni", "Ni", "Ni"], "cartesian_positions_angstrom": [[-2.385, 6.585, -16.405], [-1.659, 2.634, -16.421], [-4.776, -0.099, -16.421], [-5.336, 3.78, -16.077], [-3.153, -1.813, -15.66], [-0.201, 0.814, -15.604], [-5.482, -2.34, -14.944], [-2.866, 4.378, -14.962], [-6.265, 1.53, -14.888], [-2.648, 0.591, -14.82], [-2.779, 6.673, -13.812], [-1.499, 2.618, -13.804], [-4.184, 2.298, -13.673], [-4.735, 4.762, -13.516], [-4.427, -0.737, -13.572], [-7.057, -0.345, -13.578], [-0.287, 0.753, -13.321], [-2.32, 0.653, -12.422], [-2.963, 3.646, -12.367], [-6.057, -1.826, -12.331], [-5.896, 3.256, -12.251], [-4.975, 0.884, -12.171], [-2.905, -1.523, -12.165], [-1.312, 6.514, -12.116], [-3.046, 3.583, -10.459], [-1.582, 0.871, -10.423], [-6.123, -1.798, -10.441], [-6.098, 3.534, -10.378], [-4.659, 0.873, -10.324], [-3.053, -1.771, -10.331], [-1.542, 6.267, -10.302], [-3.061, 1.768, -9.823], [-6.175, -3.595, -9.846], [-1.518, 4.449, -9.795], [-4.587, 4.444, -9.769], [-4.607, -0.9, -9.743], [-1.55, -0.836, -9.72], [-6.143, 1.792, -9.664], [-6.154, -3.563, -7.915], [-3.081, 1.785, -7.894], [-1.528, 4.442, -7.898], [-4.603, 4.436, -7.878], [-4.618, -0.9, -7.865], [-1.537, -0.883, -7.838], [-6.153, 1.777, -7.811], [-1.536, 2.662, -7.269], [-4.616, -2.677, -7.254], [-3.08, 0.007, -7.241], [-3.072, 5.328, -7.243], [-4.601, 2.666, -7.231], [-6.15, -0.011, -7.226], [-0.003, 0.008, -7.221], [-4.615, -2.671, -5.351], [-6.151, -0.003, -5.336], [-3.078, 0.005, -5.344], [-4.609, 2.666, -5.339], [-0.001, 0.007, -5.331], [-1.534, 2.662, -5.362], [-3.069, 5.326, -5.345], [-6.154, -3.549, -4.718], [-1.534, 4.435, -4.722], [-4.612, -0.892, -4.722], [-6.151, 1.778, -4.719], [-1.539, -0.888, -4.721], [-3.072, 1.778, -4.721], [-4.612, 4.44, -4.721], [-6.153, -3.553, -2.831], [-1.538, 4.441, -2.831], [-4.615, -0.888, -2.831], [-6.153, 1.776, -2.831], [-1.538, -0.888, -2.831], [-3.077, 1.776, -2.831], [-4.615, 4.441, -2.831], [-1.538, 0.888, -2.204], [-3.077, 3.553, -2.204], [-6.153, -1.776, -2.204], [-1.538, 6.217, -2.204], [-3.077, -1.776, -2.204], [-4.615, 0.888, -2.204], [-6.153, 3.553, -2.204], [-1.538, 0.888, -0.317], [-3.077, 3.553, -0.317], [-6.153, -1.776, -0.317], [-1.538, 6.217, -0.317], [-3.077, -1.776, -0.317], [-4.615, 0.888, -0.317], [-6.153, 3.553, -0.317], [-4.615, -2.664, 0.314], [-6.153, 0.0, 0.314], [-3.077, 0.0, 0.314], [-4.615, 2.664, 0.314], [0.0, 0.0, 0.314], [-1.538, 2.664, 0.314], [-3.077, 5.329, 0.314], [-4.615, -2.664, 2.206], [-6.153, 0.0, 2.206], [-3.077, 0.0, 2.206], [-4.615, 2.664, 2.206], [0.0, 0.0, 2.206], [-1.538, 2.664, 2.206], [-3.077, 5.329, 2.206], [-1.538, 0.888, 2.831], [-3.077, 3.553, 2.831], [-6.153, -1.776, 2.831], [-1.538, 6.217, 2.831], [-3.077, -1.776, 2.831], [-4.615, 0.888, 2.831], [-6.153, 3.553, 2.831], [-1.535, 0.892, 4.722], [-3.078, 3.554, 4.721], [-6.15, -1.783, 4.724], [-1.537, 6.211, 4.72], [-3.071, -1.777, 4.72], [-4.614, 0.886, 4.725], [-6.158, 3.55, 4.724], [-6.152, -3.555, 5.36], [-1.534, 4.431, 5.342], [-4.61, -0.894, 5.343], [-6.155, 1.773, 5.344], [-1.53, -0.884, 5.34], [-3.074, 1.778, 5.343], [-4.622, 4.441, 5.341], [-1.536, 4.424, 7.232], [-1.523, -0.885, 7.227], [-3.075, 1.778, 7.232], [-4.606, -0.893, 7.231], [-6.153, 1.768, 7.232], [-4.625, 4.445, 7.232], [-6.153, -3.556, 7.277], [-3.074, 5.327, 7.814], [-6.143, -0.011, 7.85], [-3.07, 0.003, 7.848], [-4.618, 2.66, 7.847], [-7.673, 2.652, 7.893], [-1.552, 2.652, 7.898], [-4.616, -2.65, 7.895], [-3.078, 5.33, 9.679], [-6.135, -0.018, 9.725], [-4.617, 2.666, 9.719], [-3.067, 0.01, 9.725], [-1.552, 2.637, 9.826], [-7.652, 2.664, 9.805], [-4.632, -2.626, 9.831], [-1.514, 4.473, 10.299], [-1.564, -0.878, 10.296], [-4.607, 4.414, 10.306], [-6.046, 1.704, 10.483], [-6.149, -3.556, 10.449], [-3.175, 1.737, 10.502], [-4.588, -0.789, 10.514], [-3.058, 5.355, 11.762], [-1.573, 7.665, 11.889], [-1.804, 2.992, 11.974], [-4.132, -2.751, 12.102], [-4.597, 0.864, 12.316], [-3.983, 3.304, 12.913], [-2.87, -0.872, 12.899], [-7.04, 0.273, 12.922], [-6.197, -3.548, 13.071], [-5.401, -1.259, 13.822], [-6.108, 2.629, 13.817], [-2.424, 1.329, 13.862], [-3.119, 5.333, 14.167], [-0.727, -0.411, 14.548], [-1.586, 3.513, 14.594], [-3.932, -3.06, 14.604], [-4.67, 0.892, 14.742], [-3.054, -0.831, 15.388], [-6.205, -3.532, 15.542], [-3.963, 3.119, 15.43], [-6.957, 0.406, 15.446], [-2.339, 1.368, 16.334], [-5.39, -1.315, 16.308], [-3.099, 5.327, 16.442], [-6.215, 2.655, 16.355], [-3.883, -3.104, 17.099], [-0.83, -0.425, 17.128], [-4.612, 0.902, 17.165], [-1.518, 3.568, 17.198], [-3.103, -0.883, 17.963], [-6.149, -3.566, 17.98], [-3.915, 3.12, 17.942], [-6.926, 0.504, 17.966], [-6.176, 2.649, 19.114], [-3.062, 5.294, 18.86], [-5.395, -1.278, 18.817], [-2.369, 1.367, 18.83], [-3.89, -3.076, 19.609], [-0.844, -0.434, 19.63], [-4.635, 0.896, 19.728], [-1.534, 3.552, 19.698], [-6.969, 0.487, 20.445], [-3.886, 3.173, 20.382], [-6.172, -3.601, 20.391], [-3.154, -0.883, 20.504]]}}], "notes_on_the_results": {"notes": ["the search could add or remove atoms at the chemical potentials given, as if from a reservoir, and the interface energy includes what that gained; had the two crystals been their only source, with pure elements left over, the same cells would give 2.41 J/m², or less if those elements reacted in turn"]}, "run_times": ["structure search with the learned potential PET-MAD (195 atoms): 1,173 s on 16 vCPUs (AMD EPYC).", "r²SCAN relaxation in our DFT code (195 atoms): 214 s on 16 vCPUs (AMD EPYC).", "r²SCAN single point in our DFT code (195 atoms): 1,236 s on 16 vCPUs (AMD EPYC)."]}